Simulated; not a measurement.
{"formula": "CsRb2Tl3Br6", "space_group": "C2/m", "property": "electric field gradients and quadrupole couplings", "method": {"name": "r²SCAN+rVV10", "program": "dft", "known_error": "In our tests on 74 crystals, 83 quadrupole couplings of various elements lay typically 10% from the measured ones, and within 25% four times in five, though small ones can be far off."}, "notes": ["The gradients are for atoms at rest. Vzz is the tensor's principal value of largest size. A coupling is the size of eQVzz/h, for the isotope's tabulated quadrupole moment Q (Stone, IAEA, INDC(NDS)-0833, 2021). A site's number counts its element's sites in the structure's order.", "Spin–orbit coupling is left out, which can move the gradients at and beside Tl. In our tests it moved some heavy elements' by next to nothing, and Bi's in Bi₂Se₃ by over half.", "We haven't compared a gradient at Tl1 and Tl2 with measurement, so the known error doesn't cover it.", "The remaining notes are on the crystal's structure and ground state.", "Without spin–orbit coupling, the gap in r²SCAN+rVV10 of a halide of Tl or Pb is typically about 10% too narrow.", "With spin–orbit coupling a gap in r²SCAN+rVV10 is usually too narrow, so it needn't be nearer the real one than the gap without."], "values": {"sites": {"Cs": {"Vzz_1e21_V_per_m2": -2.35, "asymmetry": 0.16, "isotope": "133Cs", "quadrupole_coupling_size_MHz": 0.195, "highest_NQR_line_MHz": 0.042}, "Rb": {"Vzz_1e21_V_per_m2": -1.13, "asymmetry": 0.1, "isotope": "87Rb", "quadrupole_coupling_size_MHz": 3.66, "highest_NQR_line_MHz": 1.83}, "Tl1": {"Vzz_1e21_V_per_m2": 3.61, "asymmetry": 0.78}, "Tl2": {"Vzz_1e21_V_per_m2": -2.41, "asymmetry": 0.46}, "Br1": {"Vzz_1e21_V_per_m2": -0.84, "asymmetry": 0.04, "Vzz_axis": "along its bonds to Rb and Tl", "isotope": "79Br", "quadrupole_coupling_size_MHz": 6.28, "highest_NQR_line_MHz": 3.14}, "Br2": {"Vzz_1e21_V_per_m2": 0.56, "asymmetry": 0.62, "Vzz_axis": "at 25° to its shortest bond (to Tl)", "isotope": "79Br", "quadrupole_coupling_size_MHz": 4.19, "highest_NQR_line_MHz": 2.22}, "Br3": {"Vzz_1e21_V_per_m2": -0.52, "asymmetry": 0.65, "Vzz_axis": "along c", "isotope": "79Br", "quadrupole_coupling_size_MHz": 3.87, "highest_NQR_line_MHz": 2.06}}}, "structure": {"cell": {"a": 20.854, "b": 4.802, "c": 9.601, "beta": 102.55}, "sites": [["Cs", "2a", 0, 0, 0], ["Rb", "4i", 0.3321, 0, 0.6604], ["Tl", "2c", 0, 0, 0.5], ["Tl", "4i", 0.3343, 0, 0.1649], ["Br", "4i", 0.1654, 0, 0.5929], ["Br", "4i", 0.1745, 0, 0.0882], ["Br", "4i", 0.4989, 0, 0.7329]], "relaxed_in": "r²SCAN+rVV10", "starting_structure": "a calculated one from the Alexandria database"}, "ground_state": {"method": "r²SCAN+rVV10", "program": "dft", "energy_above_hull_meV_per_atom": 34, "magnetic_order": "none"}, "notes_on_the_results": {"notes": ["By Löwdin's projections, Br1's p orbital along the axis of Vzz holds 1.86 electrons, and the two across it 1.86 each on average; Br2's p orbital along the axis of Vzz holds 1.81 electrons, and the two across it 1.85 each on average; Br3's p orbital along the axis of Vzz holds 1.80 electrons, and the two across it 1.82 each on average. These counts move charge from anions to cations, so they compare only between sites with like neighbours, and to about 0.03 electron. In our tests an imbalance of under 0.2 electron followed the gradient poorly."]}, "run_times": {"this_property": ["r²SCAN+rVV10 single point with electric field gradients (12 atoms, 96 k-points): 10 s on 16 vCPUs (Intel Xeon).", "r²SCAN+rVV10 single point (12 atoms, 96 k-points): 16 s on 16 vCPUs (Intel Xeon).", "Together these used 6.9 vCPU-minutes."]}}